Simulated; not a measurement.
{"formula": "Mg5Au6Al", "space_group": "Immm", "property": "Mössbauer parameters", "of": {"nucleus": "197Au"}, "method": {"name": "r²SCAN", "program": "dft", "known_error": "Those of linear gold(I) were 11 to 38% too small, and those of square-planar gold(III) up to 1.9 mm/s off, most of all where the measured one is near zero."}, "notes": ["Spin–orbit coupling is left out, which can move the gradients at and beside Au. In our tests it moved some heavy elements' by next to nothing, and Bi's in Bi₂Se₃ by over half.", "The line was fitted to shifts from −1.47 to +2.45 mm/s, so one outside that range may be further off."], "caution": "Some of these results are doubtful; see the notes after them.", "values": {"sites": {"Au1": {"isomer_shift_mm_per_s": null, "quadrupole_splitting_mm_per_s": -0.34, "Vzz_1e21_V_per_m2": -3.13, "asymmetry": 0.48, "Vzz_axis": "along a"}, "Au2": {"isomer_shift_mm_per_s": null, "quadrupole_splitting_mm_per_s": -0.23, "Vzz_1e21_V_per_m2": -2.18, "asymmetry": 0.23, "Vzz_axis": "at 21° to its shortest bond (to Al)"}}}, "structure": {"cell": {"a": 4.567, "b": 6.611, "c": 13.706}, "sites": [["Mg", "2a", 0, 0, 0], ["Mg", "4i", 0, 0, 0.3256], ["Mg", "4j", 0.5, 0, 0.1645], ["Au", "4h", 0, 0.2331, 0.5], ["Au", "8l", 0, 0.2597, 0.1601], ["Al", "2d", 0.5, 0, 0.5]], "relaxed_in": "r²SCAN", "starting_structure": "a calculated one from the Alexandria database"}, "ground_state": {"method": "r²SCAN", "program": "dft", "energy_above_hull_meV_per_atom": 6, "magnetic_order": "none"}, "notes_on_the_results": {"notes": ["The parameters are for atoms at rest. Velocities are for the γ ray of 77.3 keV. The splitting has the sign of eQVzz, for the ground level's tabulated quadrupole moment Q of +547 mb (Stone, IAEA, INDC(NDS)-0833, 2021). A site's number counts its element's sites in the structure's order.", "At Au1 the isomer shift comes out as +3.68 mm/s.", "At Au1, a coarser mesh of k-points changes the quadrupole splitting by 0.08 mm/s.", "At Au2 the isomer shift comes out as +4.29 mm/s.", "At Au2, a coarser mesh of k-points changes the quadrupole splitting by 0.05 mm/s.", "By Löwdin's projections in the DFT code, Au1's d orbitals hold 9.77 electrons, and dxy + dx²−y² − (dxz + dyz)/2 − dz² is +0.04, with z along the axis of Vzz; Au2's d orbitals hold 9.80 electrons, and dxy + dx²−y² − (dxz + dyz)/2 − dz² is +0.03, with z along the axis of Vzz. These counts move charge from anions to cations, so they compare only between sites with like neighbours, and to about 0.03 electron. A positive imbalance makes Vzz more positive, but uneven p orbitals, which aren't counted, often outweigh it.", "The isomer shift is against a source in Pt, from the density at the nucleus by a straight line that is fitted to the measured shifts of 12 sites. It misses those by nearly a fifth of their range, so the shift isn't given as a value."]}, "run_times": {"this_property": ["r²SCAN single point with electric field gradients (12 atoms, 960 k-points): 44 s on 4 vCPUs (Intel Xeon).", "r²SCAN single point with electric field gradients on a coarser k-mesh as a check (12 atoms, 432 k-points): 29 s on 4 vCPUs (Intel Xeon).", "r²SCAN single point (12 atoms, 432 k-points): 14 s on 16 vCPUs (AMD EPYC).", "Together these used 8.6 vCPU-minutes."]}}